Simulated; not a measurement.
{"material": "amorphous SiO₂/largely crystalline HfO₂ with an oxide layer of 50% Cs and 50% Te", "family": "dipole layers between amorphous silica and largely crystalline hafnia", "design": {"dopant": "Te", "codopant": "Cs", "share": 50}, "added_cations_1e14_per_cm2": {"Cs": 3.63, "Te": 3.63}, "method": "Learned potentials made this structure. NEP89 quenched the two films, and PET-MAD relaxed them, and then, with every mass set to 25 u, melted the middle of the stack at 5000 K, held it at 3200 K for 4.5 ps, cooled it to 1400 K in 9 ps and then to 100 K, and relaxed it. r²SCAN at 500 eV (PAW, Γ point, dipole correction) then relaxed it for up to 12 steps, towards 0.12 eV/Å. Atoms tagged 0 stayed where the potentials put them, and those tagged 2 moved as one body. The undoped stacks' and crystalline oxides' values were calculated beforehand in the DFT code, with the same PAW files. A threshold shift is the vacuum step of a blank, which is the same stack with a layer of HfO₂, less this stack's.", "check_against_measurements": "This method missed its check: for six elements, differences between mean shifts were 0.32 V off, where 0.25 was allowed and predicting no change gives 0.44. That supports a large change's direction, and not its size. The other quantities are unchecked. No measured shift was compared for Cs. No measured shift was compared for Te.", "limits": "There is no silicon channel, gate metal or fixed charge, and the layer was put at the interface by hand. The potentials have no explicit long-range electrostatics. PET-MAD's energies favour large dipoles more than r²SCAN's do, so it probably exaggerates differences between layers. The slab's free faces can set its gap. The melt's height is fixed by an assumed volume for each oxide, which the added thickness mostly repeats.", "note": "This is one small glass. Its step scatters from glass to glass by 0.6 to 1.2 V, depending on the layer, so only the mean of many is a prediction. A state's shares are as the DFT code divides it among the atoms, and another division would give other shares.", "zero_of_the_shifts": "The blank only adds HfO₂ to HfO₂, which should shift nothing, yet its vacuum step lies 0.26 ± 0.05 V from that of the stack with no layer, for an unknown cause. So the zero of these shifts is unsure by about that much, and those from the blank were mostly more negative than the measured ones.", "threshold_shift_of_all_cells_V": {"mean": -1.445, "standard_error": 0.093, "cells": 127, "mean_from_the_stack_with_no_layer": -1.183}, "r2SCAN": {"vacuum_step_hafnia_less_silica_eV": 0.42, "slab_gap_eV": 3.386, "highest_filled_state_shares": {"O": 0.95, "Si": 0.0, "Hf": 0.05, "Cs": 0.0, "Te": 0.0}, "lowest_empty_state_shares": {"O": 0.44, "Si": 0.03, "Hf": 0.02, "Cs": 0.01, "Te": 0.5}, "threshold_shift_V": -1.715, "largest_force_left_eV_per_angstrom": 0.112, "dopants": {"Cs": {"effective_coordination_number": 6.24, "oxygen_bond_angstrom": 3.031, "share_of_its_oxygens_on_Si": 0.72, "share_of_its_oxygens_on_Hf": 0.28}, "Te": {"effective_coordination_number": 2.99, "oxygen_bond_angstrom": 1.891, "share_of_its_oxygens_on_Si": 0.42, "share_of_its_oxygens_on_Hf": 0.42}}, "Si_O_Si_bridges": 43, "oxygens_on_one_Si": 10, "O_O_bonds": 0}, "structure_from_the_learned_potentials": {"cell_angstrom": [10.5, 10.5, 30.0], "elements": "O O Si O O O O Si O O O Si O O O Si O Si Si O O O O O O O Si O Si Si O O O Si O O Si O Si O Si O O O O Si O O Si O Si O O O O Si O O Si O O Si Si O O Si Si O Si Si O O O O Hf O O O O O O O O O Hf Hf O Hf Hf O O Hf O Hf O O O Hf O Hf Hf O O O O O O Hf Hf O O O Hf Hf O O Hf O Hf O O Hf O O O Hf O O O O Hf Hf O Hf O O O Hf O O O O Hf Hf Cs O Te O Te O O O O Te O Cs O Cs O O Cs Te", "tags": "100010011000011001001011001001101010111110011001111100111000010011110011221211122212221211122112112121212221221112121211222212211112221121112121111111111111111111", "positions_angstrom": [[6.43, 9.083, 9.822], [10.329, 9.98, 5.342], [3.38, 1.358, 6.045], [6.757, 5.049, 8.238], [0.715, 9.282, 9.857], [6.169, 8.656, 5.541], [4.841, 9.188, 7.724], [3.779, 7.454, 10.368], [9.6, 0.57, 12.663], [3.032, 5.545, 5.116], [8.821, 7.913, 5.418], [7.364, 7.682, 6.085], [7.902, 3.769, 6.27], [8.074, 7.088, 10.0], [3.19, 1.953, 10.357], [0.332, 0.782, 6.16], [10.494, 8.426, 7.45], [4.164, 2.052, 9.072], [10.331, 9.633, 8.539], [9.469, 2.91, 8.266], [9.063, 4.643, 10.259], [4.723, 3.605, 8.866], [4.581, 6.245, 9.595], [5.266, 0.856, 9.359], [10.488, 4.592, 6.561], [1.016, 7.548, 5.151], [10.086, 3.598, 9.598], [3.54, 8.05, 5.779], [9.413, 3.357, 6.705], [4.995, 1.072, 17.153], [10.347, 3.036, 13.318], [0.295, 0.471, 7.763], [10.377, 2.466, 10.737], [10.304, 8.426, 5.82], [2.192, 7.109, 10.289], [1.853, 0.997, 5.724], [1.123, 8.164, 10.957], [3.88, 2.532, 12.874], [3.393, 8.99, 12.758], [8.732, 1.936, 18.825], [0.09, 1.84, 12.245], [9.912, 2.078, 5.838], [6.963, 6.157, 5.781], [6.489, 4.965, 10.727], [0.874, 4.48, 9.051], [3.625, 4.202, 5.883], [1.872, 6.428, 7.282], [10.428, 7.244, 11.524], [7.723, 8.398, 9.151], [3.846, 8.992, 9.867], [5.57, 4.935, 9.361], [1.595, 1.293, 12.318], [3.558, 1.579, 7.652], [3.666, 2.724, 5.193], [3.031, 1.849, 20.739], [5.103, 9.75, 9.194], [3.867, 10.459, 12.157], [4.324, 0.111, 5.578], [2.386, 6.914, 5.798], [5.187, 4.408, 6.25], [7.48, 7.823, 7.684], [9.612, 6.84, 12.903], [4.714, 9.126, 6.122], [2.556, 3.998, 7.106], [10.36, 5.926, 13.929], [7.978, 5.69, 10.79], [3.188, 1.452, 11.956], [1.818, 8.847, 12.251], [6.7, 4.818, 6.627], [1.29, 4.928, 7.518], [8.26, 6.087, 12.329], [8.808, 9.6, 9.083], [6.411, 5.746, 24.819], [1.161, 8.5, 23.059], [2.822, 3.165, 19.096], [1.153, 5.772, 22.867], [4.235, 10.219, 16.617], [2.856, 4.491, 21.254], [0.836, 7.495, 19.694], [4.665, 8.501, 23.047], [4.664, 0.526, 22.862], [6.411, 0.495, 24.815], [7.992, 4.016, 14.689], [2.909, 5.747, 24.813], [9.914, 9.619, 23.356], [8.159, 1.782, 24.452], [4.286, 4.538, 19.067], [8.16, 7.031, 24.449], [1.184, 0.809, 20.75], [9.838, 2.07, 21.15], [8.471, 4.685, 19.119], [4.661, 1.784, 24.446], [4.66, 3.25, 23.056], [4.713, 0.691, 20.67], [6.431, 4.577, 21.268], [9.911, 8.184, 24.884], [9.066, 8.314, 13.479], [8.118, 0.91, 20.713], [6.409, 8.187, 24.871], [4.659, 5.494, 20.716], [4.661, 7.036, 24.44], [8.272, 10.334, 15.107], [6.409, 2.936, 24.88], [6.361, 1.779, 20.653], [1.157, 3.247, 23.056], [9.908, 5.742, 24.819], [8.167, 8.496, 23.058], [9.944, 8.937, 19.245], [9.906, 4.366, 23.349], [9.908, 2.934, 24.876], [3.193, 7.936, 17.672], [8.481, 7.584, 19.81], [7.989, 5.774, 20.646], [2.907, 4.368, 23.349], [1.288, 9.968, 19.213], [2.914, 8.186, 24.87], [2.762, 8.617, 19.559], [9.914, 0.494, 24.828], [9.971, 3.381, 19.609], [3.167, 6.96, 20.622], [2.908, 2.936, 24.876], [2.914, 9.619, 23.345], [8.166, 0.52, 22.871], [4.662, 5.771, 22.863], [9.912, 9.951, 21.065], [1.159, 1.783, 24.448], [2.915, 0.495, 24.813], [1.177, 4.581, 19.214], [2.473, 3.161, 17.122], [6.512, 9.781, 21.233], [8.567, 0.693, 17.229], [6.411, 4.368, 23.35], [8.157, 3.243, 23.056], [1.158, 7.033, 24.448], [9.77, 9.606, 17.363], [9.937, 4.893, 21.199], [8.158, 5.771, 22.867], [1.346, 5.839, 20.736], [8.023, 10.061, 19.12], [2.832, 9.849, 21.251], [1.156, 0.524, 22.867], [1.012, 2.09, 19.197], [6.417, 9.619, 23.345], [6.563, 8.632, 19.489], [5.784, 5.956, 13.809], [3.639, 4.594, 15.002], [3.025, 2.909, 15.339], [4.152, 7.679, 11.952], [9.752, 3.771, 15.07], [6.11, 8.221, 17.543], [6.583, 0.904, 17.114], [4.364, 1.596, 18.557], [6.111, 6.821, 20.185], [9.825, 9.886, 14.261], [4.666, 9.508, 19.461], [6.523, 1.486, 13.39], [3.61, 8.812, 14.294], [2.191, 4.939, 12.382], [4.73, 2.155, 15.919], [9.531, 2.086, 16.019], [6.397, 4.389, 17.248], [4.531, 8.346, 16.428]]}, "structure_after_r2SCAN": {"cell_angstrom": [10.5, 10.5, 30.0], "elements": "O O Si O O O O Si O O O Si O O O Si O Si Si O O O O O O O Si O Si Si O O O Si O O Si O Si O Si O O O O Si O O Si O Si O O O O Si O O Si O O Si Si O O Si Si O Si Si O O O O Hf O O O O O O O O O Hf Hf O Hf Hf O O Hf O Hf O O O Hf O Hf Hf O O O O O O Hf Hf O O O Hf Hf O O Hf O Hf O O Hf O O O Hf O O O O Hf Hf O Hf O O O Hf O O O O Hf Hf Cs O Te O Te O O O O Te O Cs O Cs O O Cs Te", "tags": "100010011000011001001011001001101010111110011001111100111000010011110011221211122212221211122112112121212221221112121211222212211112221121112121111111111111111111", "positions_angstrom": [[6.441, 9.048, 9.821], [10.329, 9.98, 5.342], [3.38, 1.358, 6.045], [6.757, 5.049, 8.238], [0.765, 9.329, 9.821], [6.169, 8.656, 5.541], [4.841, 9.188, 7.724], [3.805, 7.474, 10.379], [9.747, 0.565, 12.632], [3.032, 5.545, 5.116], [8.821, 7.913, 5.418], [7.364, 7.682, 6.085], [7.902, 3.769, 6.27], [8.093, 7.03, 9.96], [3.214, 1.912, 10.33], [0.332, 0.782, 6.16], [10.494, 8.426, 7.45], [4.191, 2.041, 9.064], [10.331, 9.633, 8.539], [9.469, 2.91, 8.266], [9.09, 4.581, 10.308], [4.723, 3.605, 8.866], [4.609, 6.247, 9.617], [5.315, 0.857, 9.314], [10.488, 4.592, 6.561], [1.016, 7.548, 5.151], [10.113, 3.567, 9.598], [3.54, 8.05, 5.779], [9.413, 3.357, 6.705], [5.21, 1.456, 16.942], [10.31, 3.163, 13.089], [0.295, 0.471, 7.763], [10.473, 2.382, 10.644], [10.304, 8.426, 5.82], [2.219, 7.148, 10.248], [1.853, 0.997, 5.724], [1.155, 8.207, 10.921], [4.072, 2.552, 12.766], [3.401, 9.017, 12.758], [9.038, 2.359, 18.542], [0.176, 1.853, 12.2], [9.912, 2.078, 5.838], [6.963, 6.157, 5.781], [6.525, 4.94, 10.733], [0.873, 4.488, 9.041], [3.625, 4.202, 5.883], [1.872, 6.428, 7.282], [10.422, 7.315, 11.428], [7.738, 8.366, 9.161], [3.871, 9.008, 9.865], [5.588, 4.928, 9.381], [1.708, 1.412, 12.378], [3.558, 1.579, 7.652], [3.666, 2.724, 5.193], [3.318, 2.282, 20.533], [5.132, 9.748, 9.194], [3.908, 10.456, 12.131], [4.324, 0.111, 5.578], [2.386, 6.914, 5.798], [5.187, 4.408, 6.25], [7.48, 7.823, 7.684], [9.691, 6.894, 12.846], [4.714, 9.126, 6.122], [2.556, 3.998, 7.106], [10.543, 5.943, 13.762], [8.017, 5.663, 10.806], [3.289, 1.464, 11.948], [1.836, 8.877, 12.222], [6.7, 4.818, 6.627], [1.29, 4.928, 7.518], [8.324, 6.124, 12.316], [8.816, 9.574, 9.092], [6.701, 6.201, 24.607], [1.451, 8.955, 22.846], [3.097, 3.606, 18.91], [1.443, 6.227, 22.655], [4.461, 10.603, 16.392], [3.143, 4.925, 21.035], [1.132, 7.911, 19.477], [4.955, 8.957, 22.834], [4.954, 0.982, 22.649], [6.702, 0.951, 24.602], [8.239, 4.334, 14.692], [3.199, 6.202, 24.601], [10.204, 10.075, 23.144], [8.449, 2.238, 24.239], [4.57, 4.965, 18.858], [8.45, 7.487, 24.236], [1.469, 1.228, 20.534], [10.105, 2.501, 20.926], [8.798, 5.15, 18.91], [4.951, 2.24, 24.233], [4.95, 3.705, 22.844], [4.999, 1.128, 20.462], [6.722, 5.02, 21.05], [10.201, 8.64, 24.671], [9.189, 8.328, 13.513], [8.407, 1.335, 20.512], [6.699, 8.642, 24.658], [4.951, 5.93, 20.504], [4.951, 7.492, 24.228], [8.321, 10.414, 14.998], [6.699, 3.392, 24.668], [6.655, 2.209, 20.388], [1.447, 3.703, 22.843], [10.198, 6.198, 24.607], [8.457, 8.952, 22.846], [10.243, 9.334, 19.038], [10.196, 4.822, 23.136], [10.198, 3.39, 24.664], [3.521, 8.313, 17.493], [8.769, 8.029, 19.655], [8.288, 6.208, 20.45], [3.198, 4.823, 23.136], [1.567, 10.386, 18.989], [3.204, 8.641, 24.658], [3.051, 9.042, 19.359], [10.204, 0.949, 24.615], [10.259, 3.806, 19.396], [3.453, 7.391, 20.414], [3.198, 3.391, 24.663], [3.204, 10.074, 23.132], [8.456, 0.976, 22.658], [4.952, 6.227, 22.651], [10.202, 10.378, 20.848], [1.449, 2.238, 24.235], [3.205, 0.95, 24.6], [1.463, 5.01, 19.015], [2.742, 3.623, 16.919], [6.802, 10.23, 21.02], [8.77, 1.01, 17.046], [6.701, 4.823, 23.138], [8.447, 3.698, 22.844], [1.448, 7.489, 24.235], [10.016, 9.928, 17.114], [10.231, 5.317, 20.993], [8.448, 6.226, 22.654], [1.634, 6.267, 20.533], [8.33, 10.478, 18.918], [3.11, 10.285, 21.032], [1.446, 0.98, 22.654], [1.303, 2.511, 18.991], [6.708, 10.074, 23.133], [6.854, 9.056, 19.311], [5.953, 6.245, 13.936], [3.696, 4.811, 14.597], [3.184, 3.167, 15.168], [4.164, 7.702, 11.958], [9.998, 3.947, 14.884], [6.422, 8.734, 17.356], [6.798, 1.304, 16.915], [4.604, 2.007, 18.339], [6.4, 7.235, 19.934], [9.917, 9.934, 14.292], [4.95, 9.941, 19.268], [6.83, 1.938, 13.36], [3.574, 8.874, 14.3], [2.263, 4.849, 12.094], [4.932, 2.533, 15.708], [9.718, 2.182, 15.646], [6.744, 4.51, 17.231], [4.842, 8.749, 16.268]]}, "run_times": ["melt and quench of 2 cells with the learned potential PET-MAD, 64 runs (162 atoms): 2,031 to 5,428 s each on 4 vCPUs (AMD EPYC, Intel Xeon).", "r²SCAN relaxation, 127 runs (162 atoms): 138 to 1,164 s each on 16 vCPUs (AMD EPYC, Intel Xeon).", "HSE06 single point, 4 runs (162 atoms): 661 to 1,314 s each on 16 vCPUs (AMD EPYC, Intel Xeon)."]}